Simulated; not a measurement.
{"formula": "W4Mo3Cr", "space_group": "P4/mmm", "property": "magnetic moments under pressure", "method": {"name": "r²SCAN, from cells of slightly less and more volume with the shape and atoms relaxed, at 0 K", "program": "dft", "known_error": "In our tests of r²SCAN on three strongly magnetic metals, the net moment's fall with pressure was within 12% of the measured one in two of them, but three times too small in YFe₂, and in 29 crystals whose d ln m/d ln V was 1 or more, another meta-GGA found no magnetic order in half, and typically differed by a factor of two in the rest."}, "notes": ["The values leave out spin–orbit coupling.", "The remaining notes are on the crystal's structure and ground state.", "r²SCAN puts the magnetic metals Cr, Fe and Co too low in energy beside many of their compounds, so one that has been made can seem unstable, most of all where that element is among its competing phases."], "caution": "The crystal's structure or ground state is in some doubt; see the notes after the results.", "values": {"log_moment_slope_with_log_volume": null, "hydrostatic_bulk_modulus_GPa": 292}, "structure": {"cell": {"a": 3.127, "c": 12.492}, "sites": [["W", "2g", 0, 0, 0.1274], ["W", "2g", 0, 0, 0.3815], ["Mo", "1c", 0.5, 0.5, 0], ["Mo", "2h", 0.5, 0.5, 0.2546], ["Cr", "1d", 0.5, 0.5, 0.5]], "relaxed_in": "r²SCAN", "starting_structure": "a calculated one from the Alexandria database"}, "ground_state": {"method": "r²SCAN", "program": "dft", "energy_above_hull_meV_per_atom": 62, "magnetic_order": "ferromagnetic", "kind_of_order_is_decided_in_this_method": false}, "notes_on_the_results": {"notes": ["With 2% less and more volume (steps of 0.02 in ln V), and the shape and atoms relaxed, in the same magnetic order, the pressure changes by +6.11 and −5.57 GPa, which is a bulk modulus of 292 GPa. Each 1% of volume changes a by 0.33% and c by 0.34%.", "The moments are too weak for a slope, at 0.036 μB per atom. From the squeezed cell to the stretched one, the integral of the spin density's size is 0.000, 0.036 and 0.101 μB per atom.", "The remaining notes are on the crystal's structure and ground state.", "The magnetic order is undecided, since the lowest states are too close to rank with confidence. DFT often gives a metal weak moments that the real one lacks, so this one's may not be real."]}, "run_times": {"this_property": ["r²SCAN relaxation in a fixed cell, 6 runs (8 atoms, 726 k-points, spin-polarised): from 15 s (4 steps) to 38 s (3 steps) on 16 vCPUs, summing to 2.5 min."]}}